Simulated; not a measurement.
{"formula": "CsRb(O2)2", "space_group": "C2/m", "property": "relaxed structure and formation energy", "method": {"name": "r²SCAN", "program": "dft", "known_error": "On oxides and halides in our tests, it missed measured formation enthalpies by 0.07 eV per atom and volumes by 1% on average. Its competing phases and elements may have used any of our builds. Put on one zero, their energies agreed within 0.13 meV per atom in nine of ten, but about one magnetic run in fifty ended in another state."}, "notes": ["The hull is built from a list of measured and predicted phases of these elements, in the same method. Most of those were relaxed by a learned potential and then loosely by DFT, which in a few left the potential's cell as it was.", "A label such as O1 counts that element's sites, in the structure's order.", "The formation energy is relative to bcc Cs, bcc Rb and O₂ molecules.", "Our list of phases has no other structure of this formula, so none was compared.", "Where the moments lie on non-metals, the gap in r²SCAN can be far narrower than a hybrid functional's.", "r²SCAN can choose the wrong magnetic order, or give one to a crystal that really has none."], "caution": "Some of these results are doubtful; see the notes after them.", "structure": {"cell": {"a": 8.205, "b": 4.451, "c": 8.262, "beta": 121.33}, "sites": [["Cs", "2a", 0, 0, 0], ["Rb", "2d", 0, 0.5, 0.5], ["O", "4i", 0.1918, 0, 0.7774], ["O", "4i", 0.2864, 0, 0.6866]], "relaxed_in": "r²SCAN", "before_relaxation": {"source": "a calculated one from the Alexandria database", "space_group": "C2/m", "cell": {"a": 8.867, "b": 4.55, "c": 7.564, "beta": 122.23}, "sites": [["Cs", "2a", 0, 0, 0], ["Rb", "2d", 0, 0.5, 0.5], ["O", "4i", 0.2026, 0, 0.7885], ["O", "4i", 0.2762, 0, 0.6713]]}}, "values": {"formation_energy_eV_per_atom": -0.944, "energy_above_hull_meV_per_atom": 2, "cohesive_energy_eV_per_atom": 3.08, "band_gap_eV": 0.27, "gap_is_direct": false, "least_direct_gap_eV": 0.49, "density_g_per_cm3": 3.64, "volume_Å3_per_atom": 21.48, "magnetic_order": "ferromagnetic", "kind_of_order_is_decided_in_this_method": true, "net_moment_μB_per_formula_unit": 2.0, "dimensions_of_bonding": 3, "is_polar": false, "nearest_neighbours_Å": {"O–O": 1.33, "Rb–O": 2.87, "Cs–O": 2.98}, "neighbours": {"Cs": "10 O (2 at 2.98, 4 at 3.15 and 4 at 3.16 Å)", "Rb": "10 O (2 at 2.87, 4 at 2.99 and 4 at 3.01 Å)", "O1": "1 O at 1.33 Å, 3 Cs (1 at 2.98 and 2 at 3.15 Å) and 2 Rb at 2.99 Å", "O2": "1 O at 1.33 Å, 3 Rb (1 at 2.87 and 2 at 3.01 Å) and 2 Cs at 3.16 Å"}, "lowest_mixture_of_other_formulas": [{"formula": "CsO2", "space_group": "C2/c", "share_of_atoms": 0.5, "formation_energy_eV_per_atom": -0.957, "structure_is_from": "our own calculations"}, {"formula": "RbO2", "space_group": "Immm", "share_of_atoms": 0.5, "formation_energy_eV_per_atom": -0.936, "structure_is_by_analogy": true}], "energy_above_that_mixture_meV_per_atom": 2}, "notes_on_the_results": {"notes": ["DFT reaches this structure both by itself and after a learned potential has taken the relaxation's first steps. No distortion of lower symmetry was looked for, except any that an order of spins or orbitals brings, so the crystal may be unstable against one.", "The gap depends on the magnetic order: on the k-points of the final runs in r²SCAN, an order with opposed spins at +2.6 meV per O has a gap about 0.3 eV wider than the given order's.", "The band gap is indirect, from the zone-boundary point k = (1, 0, −1) to a point near k = (0, 0.49, 0). Both edges of the gap belong to the minority spin. The least direct gap within one spin lies at a point near k = (0, 0.67, 0). Here k is in the reciprocal axes of the conventional cell."]}, "run_times": {"relaxation_and_ground_state": ["The learned potential PET-MAD, first guess at the structure, which DFT may not use (6 atoms): 13 s on 4 vCPUs (Intel Xeon).", "r²SCAN single point, 19 runs: from 7 s (6 atoms, 108 k-points, light settings) to 20 s (12 atoms, 80 k-points, spin-polarised, light settings) on 4 vCPUs (Intel Xeon), summing to 3.8 min.", "r²SCAN single point, 7 runs (spin-polarised): from 4 s (12 atoms, 54 k-points, light settings) to 18 s (6 atoms, 400 k-points) on 16 vCPUs (Intel Xeon), summing to 66 s.", "r²SCAN relaxation, 4 runs (spin-polarised): from 7 s (12 atoms, 80 k-points, 2 steps) to 19 s (6 atoms, 400 k-points, 5 steps) on 16 vCPUs (Intel Xeon), summing to 53 s.", "r²SCAN relaxation, 2 runs (6 atoms, spin-polarised): 9 s (75 k-points, 2 steps) and 12 s (72 k-points, 6 steps) on 4 vCPUs (Intel Xeon).", "r²SCAN single point, 2 runs (6 atoms, spin-polarised, light settings): 13 s (108 k-points) and 15 s (160 k-points) on 4 vCPUs (Intel Xeon).", "r²SCAN single point (12 atoms, 54 k-points, spin-polarised, light settings): 5 s on 16 vCPUs (Intel Xeon).", "r²SCAN single point with band energies, 2 runs (6 atoms, 400 k-points, spin-polarised): 13 s (bands at 25 k-points) and 20 s (bands at 264 k-points) on 16 vCPUs (Intel Xeon).", "Together these used 61 vCPU-minutes."]}}